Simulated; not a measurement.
{"formula": "Y2SbO2", "space_group": "I4/mmm", "property": "plasma frequency and Fermi velocity", "method": {"name": "r²SCAN", "program": "The DFT code and BoltzTraP2 26.3.1", "known_error": "In our tests on 28 metals, its plasma frequencies missed the measured ones by 13% in the median and were mostly too high, most of all in the magnets Fe and FeSn, at 1.7 and 2.6 times the measured."}, "notes": ["BoltzTraP2 interpolated the bands from 3562 irreducible k-points. The sums over the Fermi surface are at 300 K, without spin–orbit coupling. The plasma frequency is Drude's, unscreened. All electrons are taken to have one mean free path λ, which isn't calculated. Correlations that make electrons heavier are left out."], "structure": {"cell": {"a": 3.841, "c": 13.294}, "sites": [["Y", "4e", 0, 0, 0.3336], ["Sb", "2a", 0, 0, 0], ["O", "4d", 0, 0.5, 0.25]], "relaxed_in": "r²SCAN", "starting_structure": "a calculated one from the Alexandria database"}, "values": {"plasma_frequency_eV": 4.77, "rms_fermi_velocity_1e5_m_per_s": 11.6, "resistivity_times_mean_free_path_1e-16_ohm_m2": 25.0, "lowest_plasma_frequency_eV": 0.32, "highest_plasma_frequency_eV": 5.84, "resistivity_times_mean_free_path_along_best_axis_1e-16_ohm_m2": 16.7, "resistivity_times_mean_free_path_along_worst_axis_1e-16_ohm_m2": null}, "ground_state": {"method": "r²SCAN", "program": "dft", "energy_above_hull_meV_per_atom": 0, "magnetic_order": "none"}, "notes_on_the_results": {"notes": ["The plasma frequency is 5.84 eV in the ab plane and 0.32 along c, with a root mean square of 4.77. On their own k-mesh, these sums have 0.13 states per eV and atom at the Fermi level.", "The resistivity times λ is 16.7 × 10⁻¹⁶ Ω m² in the ab plane and 5100 along c, with a harmonic mean of 25.0. A product of over 999 isn't given as a value, since it is only rough, and the k-mesh's noise can make it far too low."]}, "run_times": {"this_property": ["r²SCAN single point with band energies, 6 runs (5 atoms, 400 k-points): from 11 s (bands at 87 k-points) to 15 s (bands at 210 k-points) on 4 vCPUs (AMD EPYC), summing to 79 s.", "r²SCAN single point with band energies, 4 runs (5 atoms, 400 k-points): from 10 s (bands at 525 k-points) to 15 s (bands at 1,781 k-points) on 16 vCPUs (AMD EPYC), summing to 54 s.", "BoltzTraP2, band interpolation and Boltzmann transport, 4 runs (5 atoms, 2 bands): from 7 s (87 irreducible k-points) to 17 s (1,368 irreducible k-points) on 4 vCPUs (AMD EPYC), summing to 42 s.", "BoltzTraP2, band interpolation and Boltzmann transport (5 atoms, 2 bands, 3,562 irreducible k-points): 56 s on 32 vCPUs (AMD EPYC).", "Together these used 52 vCPU-minutes."]}}